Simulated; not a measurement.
{"molecule": "NbO2Br", "what": "How bromodioxoniobium ionises, takes up an electron and breaks into ions, in the gas", "formula": "BrNbO2", "about": "Each species is calculated as one molecule in vacuum, in its lowest form found. Molecules are chosen to fill series, and some have never been made.", "series": ["The ions of MO2Br, in the gas", "The ions of NbO2X, in the gas", "The ions of NbOₙBr, in the gas", "Ions by the loss of O from MO2Br, in the gas", "Ions by the loss of O from NbO2X, in the gas", "Ions by the loss of Br from MO2Br, in the gas", "Ions by the loss of X from NbO2X, in the gas", "Ions by the loss of Br from NbOₙBr, in the gas"], "method": {"program": "PySCF 2.15.1, with density fitting. Our own code converges most of its orbitals, by direct minimisation, moves the atoms, and does some of its sums in a faster order.", "structures": "Relaxed in ωB97X-D3(BJ) and def2-TZVP (def2-SVP on C and H past 12 atoms), with core potentials beyond Kr, and with diffuse s and p functions for an anion. Differences of its forces gave the harmonic vibrations. Hirshfeld's charges and spins rest on spherical, spin-restricted Hartree–Fock atoms in their ground configurations, with fractional fillings.", "search": "A neutral's shapes, conformers and spins were searched with the learned potential OrbMol-v2, and then with DFT. Each ion was relaxed in its likely spins, first in def2-SVP, from the neutral's structure, from forms that the potential proposed and, with up to 8 atoms, from stretched and bent ones. It's the lowest form that any start reached, even if its bonds changed. Other isomers weren't searched for, and may lie lower.", "energies": "Differences of single points on those structures, with all electrons and scalar relativity (X2C), in x2c-TZVPPall with diffuse s, p and d functions (on H, x2c-TZVPall with a diffuse s). Each electronic state is the lowest found in ωB97X-D3(BJ), and the other methods start from it. Open shells are unrestricted, and so is a singlet where that was found to lower it. The main method is ωB97M-V, whose VV10 term is added after convergence, and B2GP-PLYP is a double hybrid. Each species has the spin that is lowest in ωB97M-V, unless all three other functionals put another lower. PBE0, and r²SCAN more so, tend to spread a hole or an extra electron too widely, which makes such ions too stable. An anion counts only if it holds its electron, in ωB97M-V and at its own structure, since the energy of one that doesn't depends on the basis.", "CCSD(T)": "On BHandHLYP's determinant of the same state, in x2c-QZVPPall with diffuse s to f functions (on H, x2c-TZVPPall with diffuse s and p). The empty orbitals are cut to the natural ones with fillings over about 10⁻⁴, and MP2 adds the rest. The valence is correlated, with the outer core of groups 1 to 12 and the filled d shell of groups 13 and 14. It isn't extrapolated to a complete basis.", "shared_terms": "Every method's value includes the same spin–orbit shift, from two-component X2C with Boettger's screening, in a split-valence basis, with 30% exact and 70% non-collinear Slater exchange, whose spin part is scaled where a transition metal's spin would otherwise change. In tests that scaling itself lowered a state by up to 0.14 eV (2% of an ionisation energy), and which states had it isn't recorded. The shift can also miss much of a degenerate level's lowering, which matters most in small radicals of heavy metals. Adiabatic values and thresholds are for 0 K, with the same unscaled zero-point energies. Vertical ones have none. An affinity is positive where the anion lies below the neutral."}, "checks_against_measurements": ["On 24 measured vertical ionisation energies of transition metals' compounds (d⁰ and d¹⁰ halides and oxides, metallocenes and two carbonyls), ωB97M-V is off by a mean of 0.22 eV (2.3%), which passes the limit of 5% that was set beforehand, as do its trends. It had no case like this one, so this counts as unchecked.", "On 23 measured adiabatic ionisation energies of transition metals' compounds (small oxides, carbonyls, Cp compounds and three monofluorides), ωB97M-V is off by a mean of 0.22 eV (2.9%), which passes the limit of 5% that was set beforehand, as do its trends. It had no case like this one, so this counts as unchecked.", "On 36 measured adiabatic electron affinities of transition metals' compounds (mostly oxides and carbonyls, with only two halides), ωB97M-V is off by a mean of 0.20 eV (9.8%), which passes the limit of 12% that was set beforehand, as do its trends. It had no case like this one, so this counts as unchecked.", "On 14 measured vertical detachment energies (two thirds of them of metal halides' closed-shell anions), ωB97M-V is off by a mean of 0.13 eV (2.7%), but that is too few to judge. It gave no value for 1 more. Its mean signed error is -2.0%, and its largest is 0.22 eV. Its differences between related molecules are 17% off, and 5 of the 5 that are clearly not zero have the right sign. The other methods' mean errors are PBE0-D3(BJ) 11.1% on 14, r²SCAN-D4 15.0% on 14, B2GP-PLYP-D3(BJ) 5.4% on 14, CCSD(T) 1.2% on 14.", "On 16 measured thresholds of dissociative ionisation (of halomethanes, three hydrides and three carbonyls), ωB97M-V is off by a mean of 0.25 eV (2.1%), which passes the limit of 3% that was set beforehand, as do its trends. It had no case like this one, so this counts as unchecked.", "Vertical affinities and the other thresholds have no check of their own."], "check_of_the_search": "120 of these molecules, of up to 25 atoms, were drawn at random and calculated again from other starts, with twice the search. Of 63 main-group ones, 59 kept their ionisation energies and adiabatic affinity within 0.05 eV (about 0.5% of an ionisation energy), and in 1 a value changed by over 0.2 eV or only one search found the ion. Of 57 with a transition metal, 54 kept their ionisation energies and adiabatic affinity within 0.05 eV (about 0.5% of an ionisation energy), and in none a value changed by over 0.2 eV or only one search found the ion.", "check_in_a_second_code": "Psi4 1.11 repeated ωB97M-V's single points for 56 small molecules drawn at random, from its own first guess and with no search for the electronic state. Of 99 adiabatic ionisation energies and affinities, 88 agree within 0.02 eV (about 0.2% of an ionisation energy, or 1% of an affinity), and 9 differ by over 0.1 eV. In 8 of those Psi4's total energies are the higher, as they would be if it stopped in a higher state. The median difference is 0.3 meV. ", "doubts": ["Some of these results are doubtful; see the notes after them."], "ionisation": {"vertical_ionisation_energy": {"eV": {"ωB97M-V": 11.09, "PBE0-D3(BJ)": 10.82, "r²SCAN-D4": 10.58, "B2GP-PLYP-D3(BJ)": 11.39, "CCSD(T)": 11.14}, "agreement": "They agree on its sign, and span 0.81 eV (7% of ωB97M-V's).", "of_which_eV": {"spin–orbit": -0.02}}, "adiabatic_ionisation_energy": {"eV": {"ωB97M-V": 10.67, "PBE0-D3(BJ)": 10.48, "r²SCAN-D4": 10.37, "B2GP-PLYP-D3(BJ)": 10.79, "CCSD(T)": 10.76}, "agreement": "They agree on its sign, and span 0.42 eV (4% of ωB97M-V's).", "of_which_eV": {"zero-point": -0.02, "spin–orbit": 0.0}}, "the_ion's_relaxation_from_the_neutral's_structure_in_ωB97M-V_eV": -0.41, "the_orbital_that_is_emptied_in_ωB97M-V": {"percent_on": {"O 2p": 97}, "rms_radius_Å": 1.6, "without_that_electron_it_is_a": "doublet"}}, "attachment": {"vertical_electron_affinity": {"eV": {"ωB97M-V": 2.28, "PBE0-D3(BJ)": 2.29, "r²SCAN-D4": 2.25, "B2GP-PLYP-D3(BJ)": 2.13, "CCSD(T)": 2.24}, "agreement": "They agree on its sign, and span 0.16 eV (7% of ωB97M-V's).", "of_which_eV": {"spin–orbit": 0.0}}, "adiabatic_electron_affinity": {"eV": {"ωB97M-V": 2.48, "PBE0-D3(BJ)": 2.46, "r²SCAN-D4": 2.46, "B2GP-PLYP-D3(BJ)": 2.35, "CCSD(T)": 2.48}, "agreement": "They agree on its sign, and span 0.13 eV (5% of ωB97M-V's).", "of_which_eV": {"zero-point": 0.02, "spin–orbit": 0.0}}, "anion's_vertical_detachment_energy": {"eV": {"ωB97M-V": 2.65, "PBE0-D3(BJ)": 2.64, "r²SCAN-D4": 2.59, "B2GP-PLYP-D3(BJ)": 2.42, "CCSD(T)": 2.55}, "agreement": "They agree on its sign, and span 0.23 eV (9% of ωB97M-V's).", "of_which_eV": {"spin–orbit": 0.0}}, "the_ion's_relaxation_from_the_neutral's_structure_in_ωB97M-V_eV": -0.18, "the_extra_electron's_orbital_in_the_relaxed_anion_in_ωB97M-V": {"percent_on": {"Nb 4d": 56, "Nb 5s": 28, "O 2p": 10, "beyond the free atoms' filled and partly filled shells": 6}, "rms_radius_Å": 1.6, "without_that_electron_it_is_a": "singlet"}}, "breaking": {"a_threshold_is": "The least energy that an electron has to bring, for two parts at rest in their lowest forms. An ion can appear later than that, since no barrier or rate of breaking is calculated, and attachment happens only at the molecule's resonances, which aren't calculated either. A negative threshold means that the step gives out energy. To break a bond into neutrals or an ion pair, an electron usually has to excite the molecule first, which can take several eV more than the energy given. Only the breaks that are listed were calculated, and another, such as one within a ligand or the loss of H2 or HX, may need less.", "breaks": [{"parts": [{"species": "NbOBr", "name": "bromooxoniobium", "spins": {"NbOBr": "triplet", "NbOBr⁺": "doublet", "NbOBr⁻": "quartet"}, "in_ωB97M-V_eV": {"adiabatic ionisation energy": 7.84, "adiabatic electron affinity": 1.69}}, {"species": "O", "name": "oxygen atom", "spins": {"O": "triplet", "O⁺": "quartet", "O⁻": "doublet"}, "in_ωB97M-V_eV": {"adiabatic ionisation energy": 13.79, "adiabatic electron affinity": 1.47}}], "thresholds": [{"bond dissociation energy at 0 K": "NbO2Br → NbOBr + O", "eV": {"ωB97M-V": 6.57, "PBE0-D3(BJ)": 6.5, "r²SCAN-D4": 6.83, "B2GP-PLYP-D3(BJ)": 6.91, "CCSD(T)": 6.87}, "agreement": "They agree on its sign, and span 0.41 eV (6% of ωB97M-V's).", "of_which_eV": {"zero-point": -0.09, "spin–orbit": 0.0}}, {"dissociative ionisation": "e⁻ + NbO2Br → NbOBr⁺ + O + 2 e⁻", "eV": {"ωB97M-V": 14.42, "PBE0-D3(BJ)": 14.34, "r²SCAN-D4": 14.62, "B2GP-PLYP-D3(BJ)": 14.6, "CCSD(T)": 14.63}, "agreement": "They agree on its sign, and span 0.29 eV (2% of ωB97M-V's).", "of_which_eV": {"zero-point": -0.08, "spin–orbit": -0.01}, "dissociation_energy_of_NbO2Br⁺_into_these_in_ωB97M-V_eV": 3.74}, {"dissociative ionisation": "e⁻ + NbO2Br → NbOBr + O⁺ + 2 e⁻", "eV": {"ωB97M-V": 20.36, "PBE0-D3(BJ)": 20.33, "r²SCAN-D4": 20.52, "B2GP-PLYP-D3(BJ)": 20.56, "CCSD(T)": 20.37}, "agreement": "They agree on its sign, and span 0.23 eV (1% of ωB97M-V's).", "of_which_eV": {"zero-point": -0.09, "spin–orbit": 0.0}, "dissociation_energy_of_NbO2Br⁺_into_these_in_ωB97M-V_eV": 9.69}, {"dissociative attachment": "e⁻ + NbO2Br → NbOBr⁻ + O", "eV": {"ωB97M-V": 4.89, "PBE0-D3(BJ)": 4.77, "r²SCAN-D4": 5.12, "B2GP-PLYP-D3(BJ)": 5.27, "CCSD(T)": 5.09}, "agreement": "They agree on its sign, and span 0.50 eV (10% of ωB97M-V's).", "of_which_eV": {"zero-point": -0.11, "spin–orbit": 0.0}, "dissociation_energy_of_NbO2Br⁻_into_these_in_ωB97M-V_eV": 7.37}, {"dissociative attachment": "e⁻ + NbO2Br → NbOBr + O⁻", "eV": {"ωB97M-V": 5.1, "PBE0-D3(BJ)": 5.14, "r²SCAN-D4": 5.34, "B2GP-PLYP-D3(BJ)": 5.54, "CCSD(T)": 5.48}, "agreement": "They agree on its sign, and span 0.44 eV (9% of ωB97M-V's).", "of_which_eV": {"zero-point": -0.09, "spin–orbit": 0.0}, "dissociation_energy_of_NbO2Br⁻_into_these_in_ωB97M-V_eV": 7.58}, {"ion pair": "e⁻ + NbO2Br → NbOBr⁺ + O⁻ + e⁻", "eV": {"ωB97M-V": 12.95, "PBE0-D3(BJ)": 12.97, "r²SCAN-D4": 13.13, "B2GP-PLYP-D3(BJ)": 13.22, "CCSD(T)": 13.24}, "agreement": "They agree on its sign, and span 0.29 eV (2% of ωB97M-V's).", "of_which_eV": {"zero-point": -0.08, "spin–orbit": -0.01}}]}, {"parts": [{"species": "NbO2", "name": "niobium dioxide", "spins": {"NbO2": "doublet", "NbO2⁺": "singlet", "NbO2⁻": "singlet"}, "in_ωB97M-V_eV": {"adiabatic ionisation energy": 7.75, "adiabatic electron affinity": 1.76}}, {"species": "Br", "name": "bromine atom", "spins": {"Br": "doublet", "Br⁺": "triplet", "Br⁻": "singlet"}, "in_ωB97M-V_eV": {"adiabatic ionisation energy": 11.71, "adiabatic electron affinity": 3.23}}], "thresholds": [{"bond dissociation energy at 0 K": "NbO2Br → NbO2 + Br", "eV": {"ωB97M-V": 4.08, "PBE0-D3(BJ)": 4.05, "r²SCAN-D4": 4.11, "B2GP-PLYP-D3(BJ)": 4.1, "CCSD(T)": 4.04}, "agreement": "They agree on its sign, and span 0.07 eV (2% of ωB97M-V's).", "of_which_eV": {"zero-point": -0.04, "spin–orbit": -0.15}}, {"dissociative ionisation": "e⁻ + NbO2Br → NbO2⁺ + Br + 2 e⁻", "eV": {"ωB97M-V": 11.82, "PBE0-D3(BJ)": 11.94, "r²SCAN-D4": 12.01, "B2GP-PLYP-D3(BJ)": 11.84, "CCSD(T)": 11.83}, "agreement": "They agree on its sign, and span 0.19 eV (2% of ωB97M-V's).", "of_which_eV": {"zero-point": -0.02, "spin–orbit": -0.15}, "dissociation_energy_of_NbO2Br⁺_into_these_in_ωB97M-V_eV": 1.15}, {"dissociative ionisation": "e⁻ + NbO2Br → NbO2 + Br⁺ + 2 e⁻", "eV": {"ωB97M-V": 15.79, "PBE0-D3(BJ)": 15.8, "r²SCAN-D4": 15.93, "B2GP-PLYP-D3(BJ)": 15.77, "CCSD(T)": 15.72}, "agreement": "They agree on its sign, and span 0.21 eV (1% of ωB97M-V's).", "of_which_eV": {"zero-point": -0.04, "spin–orbit": -0.2}, "dissociation_energy_of_NbO2Br⁺_into_these_in_ωB97M-V_eV": 5.11}, {"dissociative attachment": "e⁻ + NbO2Br → NbO2⁻ + Br", "eV": {"ωB97M-V": 2.31, "PBE0-D3(BJ)": 2.39, "r²SCAN-D4": 2.45, "B2GP-PLYP-D3(BJ)": 2.53, "CCSD(T)": 2.21}, "agreement": "They agree on its sign, and span 0.32 eV (14% of ωB97M-V's).", "of_which_eV": {"zero-point": -0.05, "spin–orbit": -0.16}, "dissociation_energy_of_NbO2Br⁻_into_these_in_ωB97M-V_eV": 4.79}, {"dissociative attachment": "e⁻ + NbO2Br → NbO2 + Br⁻", "eV": {"ωB97M-V": 0.85, "PBE0-D3(BJ)": 0.79, "r²SCAN-D4": 0.79, "B2GP-PLYP-D3(BJ)": 0.87, "CCSD(T)": 0.78}, "agreement": "They agree on its sign, and span 0.09 eV (11% of ωB97M-V's).", "of_which_eV": {"zero-point": -0.04, "spin–orbit": 0.01}, "dissociation_energy_of_NbO2Br⁻_into_these_in_ωB97M-V_eV": 3.33}, {"ion pair": "e⁻ + NbO2Br → NbO2⁺ + Br⁻ + e⁻", "eV": {"ωB97M-V": 8.59, "PBE0-D3(BJ)": 8.68, "r²SCAN-D4": 8.68, "B2GP-PLYP-D3(BJ)": 8.6, "CCSD(T)": 8.57}, "agreement": "They agree on its sign, and span 0.11 eV (1% of ωB97M-V's).", "of_which_eV": {"zero-point": -0.02, "spin–orbit": 0.01}}]}], "notes": ["In ωB97M-V the lowest dissociative ionisation here is e⁻ + NbO2Br → NbO2⁺ + Br + 2 e⁻, at 11.82 eV. It's the lowest in the other methods too.", "In ωB97M-V the lowest dissociative attachment here is e⁻ + NbO2Br → NbO2 + Br⁻, at 0.85 eV. It's the lowest in the other methods too."]}, "structures": [{"species": "NbO2Br", "spin": "singlet", "starts_relaxed": {"by the learned potential": 16, "by DFT": 5}, "in_ωB97X-D3(BJ)": {"parts": [{"part": "Nb", "count": 1, "Hirshfeld_charge_e": 1.02}, {"part": "O", "count": 2, "distances_Å": {"Nb–O": 1.695}, "Hirshfeld_charge_e": -0.4}, {"part": "Br", "count": 1, "distances_Å": {"Nb–Br": 2.476}, "Hirshfeld_charge_e": -0.22}], "angles_degrees": {"Br–Nb–O": [116], "O–Nb–O": [107]}, "zero_point_energy_eV": 0.186, "harmonic_wavenumbers_cm⁻¹": "121 149 271 385 1010 1062", "atoms_Å": "Nb 0.000 0.000 0.000; O -0.298 1.166 -1.194; O -1.079 0.293 1.275; Br 2.369 -0.366 0.620"}}, {"species": "NbO2Br⁺", "spin": "doublet", "⟨S²⟩_in_ωB97M-V": 0.77, "starts_relaxed": {"by the learned potential": 20, "by DFT": 9}, "in_ωB97X-D3(BJ)": {"parts": [{"part": "Nb", "count": 1, "Hirshfeld_charge_e": 1.25, "Hirshfeld_spin": -0.1}, {"part": "O", "count": 1, "distances_Å": {"Nb–O": 1.657}, "Hirshfeld_charge_e": -0.21, "Hirshfeld_spin": 0.19}, {"part": "O", "count": 1, "distances_Å": {"Nb–O": 1.84}, "Hirshfeld_charge_e": -0.09, "Hirshfeld_spin": 0.89}, {"part": "Br", "count": 1, "distances_Å": {"Nb–Br": 2.359}, "Hirshfeld_charge_e": 0.05, "Hirshfeld_spin": 0.01}], "angles_degrees": {"Br–Nb–O": [109], "O–Nb–O": [99]}, "zero_point_energy_eV": 0.164, "harmonic_wavenumbers_cm⁻¹": "140 182 218 369 665 1073", "atoms_Å": "Nb 0.000 0.000 0.000; O -0.609 0.126 -1.536; O -1.471 -0.711 0.845; Br 1.740 -1.593 0.010"}}, {"species": "NbO2Br⁻", "spin": "doublet", "⟨S²⟩_in_ωB97M-V": 0.75, "starts_relaxed": {"by the learned potential": 20, "by DFT": 8}, "in_ωB97X-D3(BJ)": {"parts": [{"part": "Nb", "count": 1, "Hirshfeld_charge_e": 0.48, "Hirshfeld_spin": 0.95}, {"part": "O", "count": 2, "distances_Å": {"Nb–O": 1.742}, "Hirshfeld_charge_e": -0.55, "Hirshfeld_spin": 0.01}, {"part": "Br", "count": 1, "distances_Å": {"Nb–Br": 2.566}, "Hirshfeld_charge_e": -0.39, "Hirshfeld_spin": 0.02}], "angles_degrees": {"Br–Nb–O": [120], "O–Nb–O": [112]}, "zero_point_energy_eV": 0.164, "harmonic_wavenumbers_cm⁻¹": "83 129 215 339 913 970", "atoms_Å": "Nb 0.000 0.000 0.000; O -0.507 0.598 -1.556; O -1.348 -0.346 1.049; Br 2.153 -1.382 0.191"}}], "notes_on_the_results": {"doubts": ["ωB97M-V is 0.37 eV from CCSD(T) for e⁻ + NbO2Br → NbOBr + O⁻, so the main value is unsure.", "CCSD(T) is unsure, since its triples move it by 0.69 eV for e⁻ + NbO2Br → NbOBr + O⁺ + 2 e⁻ (and over 0.6 eV for 2 more thresholds).", "In ωB97M-V, NbO2⁻ is a mixture of spins (⟨S²⟩ is 0.41, against 0.00 for a pure singlet), and no energy is corrected for that.", "In the reference determinant of B2GP-PLYP-D3(BJ), NbO2Br⁺ at the neutral's structure is a mixture of spins (⟨S²⟩ is 0.92, against 0.75 for a pure doublet), which makes B2GP-PLYP-D3(BJ) less sure."]}, "run_times": ["search over shapes, conformers and spins, with the learned potential OrbMol-v2, 3 runs (3 to 4 atoms): 10 to 23 s each on 4 vCPUs (AMD EPYC).", "ωB97X-D3(BJ) relaxations of a neutral species, with its vibrations, and its single points in four functionals and with spin–orbit coupling, and its ions at that structure, its Hartree–Fock orbitals and its dipole in small fields, in PySCF, 5 runs (1 to 4 atoms): 18 to 840 s each on 4 vCPUs (AMD EPYC, Intel Xeon).", "CCSD(T) in a quadruple-zeta basis, in PySCF, 12 runs (3 to 4 atoms): 30 to 519 s each on 8 vCPUs (AMD EPYC, Intel Xeon).", "search over the ions' shapes, conformers and spins, with the learned potential OrbMol-v2, 3 runs (3 to 4 atoms): 14 to 30 s each on 4 vCPUs (AMD EPYC).", "ωB97X-D3(BJ) relaxations of a cation, with its vibrations, and its single points in four functionals and with spin–orbit coupling, in PySCF, 5 runs (1 to 4 atoms): 7 to 617 s each on 4 vCPUs (AMD EPYC).", "ωB97X-D3(BJ) relaxations of an anion, with its vibrations, and its single points in four functionals and with spin–orbit coupling, in PySCF, 5 runs (1 to 4 atoms): 10 to 882 s each on 4 vCPUs (AMD EPYC).", "CCSD(T) in a quadruple-zeta basis, in PySCF, 6 runs (1 atoms): 5 to 16 s each on 4 vCPUs (AMD EPYC)."]}